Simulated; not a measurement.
{"formula": "InP", "space_group": "F-43m", "property": "point defect", "of": {"defect": "N on P's site"}, "method": {"name": "r²SCAN+rVV10 supercell at one k-point, searched from several starting structures in PBEsol, corrected for its size, and set against HSE06's band edges, with the energies of the states that are stable or nearly so from a larger supercell of 128 atoms", "program": "VASP 6.6.1, with our DFT code for the band edges and the permittivity, and pydefect 0.10.1 for the correction", "known_error": "This sort of defect wasn't checked systematically, but donors' levels deeper than 0.1 eV were 0.4 eV from measured ones on average, and anion vacancies' 0.6 eV; formation energies were 0.5 eV off for Schottky and Frenkel pairs, nearly all in halides, and a like calculation of neutral oxygen vacancies was 0.8 eV off; those tests had no larger supercell."}, "notes": ["Charges from +2 to −2 were calculated, in a supercell of 54 atoms whose images lie 12.5 Å apart. There, at one mean-value k-point, away from Γ, VASP relaxed 15 defect structures with PBEsol, and then, with r²SCAN+rVV10, the best at each charge that the defect held. A relaxation stops, often at its first step in the second functional, once it is predicted to gain under 4 meV more in the first or 8 meV in the second, and that gain is counted. One that runs out of steps may have up to 50 meV left. The size correction (after Kumagai and Oba) uses a static permittivity of 12.5.", "N₂ is taken as no richer than at 1000 K and 1 bar, and all else is at 0 K.", "An electron that might trap itself beside it wasn't sought. Only the nearest neighbours are listed, so longer bonds may be left out."], "caution": "Some of these results are doubtful; see the notes after them.", "structure": {"cell": {"a": 5.886}, "sites": [["In", "4a", 0, 0, 0], ["P", "4c", 0.25, 0.25, 0.25]], "relaxed_in": "r²SCAN+rVV10", "starting_structure": "a measured one from the Crystallography Open Database"}, "values": {"host_band_gap_eV": 1.42, "stable_charges": [0], "transition_levels": [], "formation_energy_with_fermi_level_at_valence_band_top_eV": {"0": 1.53, "-1": 3.24, "-2": 5.33}, "formation_energy_with_fermi_level_in_mid_gap_eV": 1.53, "growth_for_these_energies": {"favours_the_defect": "most", "chemical_potentials_from_elements_at_0_K_eV": {"N": -1.03, "P": -0.7}, "in_equilibrium_with": ["elemental In", "N₂ gas at 1000 K and 1 bar"]}}, "ground_state": {"method": "r²SCAN+rVV10", "program": "our DFT code", "energy_above_hull_meV_per_atom": 0, "magnetic_order": "none"}, "notes_on_the_results": {"notes": ["Aligned by the mean electrostatic potential, HSE06's valence-band top lies 0.23 eV below r²SCAN+rVV10's, and its conduction-band bottom 0.12 eV above r²SCAN+rVV10's, whose gap is 1.07 eV with the supercell's settings. Unless it is said below, a deep level stays put while those edges move, so its depth changes by that edge's shift.", "With r²SCAN+rVV10, VASP also relaxed the states that are stable or nearly so in a larger supercell, of 128 atoms whose images lie 16.6 Å apart, and corrected them likewise. That changed their energies by −0.11 eV at 0 and −0.06 eV at −1. The results include those changes, while the structures and any other state's energy are the first cell's. Counting from the valence-band top, the first cell alone gave no level in the gap. A still larger cell might move the formation energy by up to as much again, either way.", "The defect is neutral at every Fermi level, with no level in the gap. No negative state was found to be stable in the gap (though the crossing (0/−1) lies only 0.30 eV inside the conduction band).", "At a charge of 0, it has 4 In at 2.26 Å, where P had 4 In at 2.55 Å.", "With the Fermi level at the valence-band top, the formation energy is 3.26 eV at a charge of +2 and 3.84 eV at +1. By these runs those charges are never stable, and in a larger cell the defect may not keep them.", "The remaining notes are on the crystal's structure and ground state.", "At its size, the gap in r²SCAN+rVV10 is typically 20 to 40% too narrow, by our tests, and can be under half the real one."]}, "run_times": {"this_property": ["Our DFT code, r²SCAN single point, 2 runs (2 atoms): 2 s (6×6×6 k-mesh) and 3 s (9×9×9 k-mesh) on 4 vCPUs (Intel Xeon).", "Our DFT code, r²SCAN single point with band energies, 3 runs (2 atoms): from 4 s (7×7×7 k-mesh, bands at 4 k-points) to 7 s (6×6×6 k-mesh, bands at 45 k-points) on 4 vCPUs, summing to 17 s.", "Our DFT code, HSE06 single point with band energies (2 atoms, 7×7×7 k-mesh, bands at 2 k-points): 11 s on 16 vCPUs (AMD EPYC).", "Our DFT code, r²SCAN DFPT Γ-point phonons, permittivity and Born charges with their ground state (2 atoms, 432 k-points, 2,000-point k-mesh for the density and further k-points of its own for the field's response): 14 s on 4 vCPUs (AMD EPYC).", "pydefect, finite-size charge corrections, 18 runs: 2 to 4 s each on 4 vCPUs, summing to 45 s.", "Its runs, timed or not, include those on the perfect crystal, and any on an element, but not those behind its hull of competing phases."]}}